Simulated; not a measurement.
{"formula": "Ti3Bi", "space_group": "Pm-3n", "property": "surface energy and work function", "of": {"face": "(1 0 0)", "terminations": ["Ti2Bi, with Ti at 1.33 Å beneath it as cut", "Ti, with Ti2Bi at 1.33 Å beneath it as cut"]}, "method": {"name": "r²SCAN on a slab", "program": "dft"}, "notes": ["The cut breaks 31.9 Ti–Ti (2.66 to 3.25 Å) and 21.3 Ti–Bi (2.97 Å) bonds per nm², for the two new faces together.", "The slab's two sides differ, so its energy and stress are their means, and any pair of numbers is in the order of the terminations.", "The slab is bare and stoichiometric. A learned potential (PET-OMat) chose its cut and starting positions, from which r²SCAN relaxed it, with its middle held.", "The values leave out spin–orbit coupling.", "The remaining notes are on the crystal's structure and ground state.", "r²SCAN can give a metal moments that are too large, or that the real one lacks, and can choose the wrong order."], "caution": "Some of these results are doubtful; see the notes after them.", "structure": {"cell": {"a": 5.312}, "sites": [["Ti", "6c", 0.25, 0, 0.5], ["Bi", "2a", 0, 0, 0]], "relaxed_in": "r²SCAN", "starting_structure": "a calculated one from the Alexandria database", "slab": {"atoms": 16, "thickness_A": 10.6, "surface_cell": {"a": 5.31, "b": 5.31, "gamma": 90.0}}}, "values": {"mean_surface_energy_J_per_m2": null, "work_function_eV": null}, "ground_state": {"method": "r²SCAN", "program": "dft", "energy_above_hull_meV_per_atom": 2, "magnetic_order": "ferromagnetic"}, "notes_on_the_results": {"notes": ["Those differ slightly, which adds to the error of any difference between the runs, and can by itself fail a check.", "The slab, or the cell that it's set against, may not have kept the crystal's state of spins and orbitals. So its figures are unreliable, and none is given as a value."], "on_the_method": {"known_error": "None applies, since it gives no value."}}, "run_times": {"this_property": ["The learned potential PET-OMat, first guess at the structure, which DFT may not use (8 atoms): 10 s on 4 vCPUs (AMD EPYC).", "The learned potential PET-OMat, screening and relaxations of candidate slabs, 3 runs (at most 96 atoms): from 69 s (1 face) to 3.1 min (8 faces) on 16 vCPUs (AMD EPYC), summing to 5.7 min.", "r²SCAN relaxation in a fixed cell, with its SCF unconverged, 2 runs (spin-polarised, cell with vacuum): 15 min (32 atoms, 25 k-points) and 36 min (40 atoms, 20 k-points) on 16 vCPUs (Intel Xeon).", "r²SCAN relaxation in a fixed cell (40 atoms, 20 k-points, spin-polarised, cell with vacuum, 6 steps): 2.4 h on 32 vCPUs (Intel Xeon).", "r²SCAN relaxation in a fixed cell, 2 runs (spin-polarised, cell with vacuum, 6 steps): 11 min (24 atoms, 35 k-points) and 63 min (32 atoms, 25 k-points) on 16 vCPUs (Intel Xeon).", "r²SCAN single point, 7 runs (spin-polarised): from 60 s (8 atoms, 1,584 k-points) to 6.0 min (40 atoms, 48 k-points, cell with vacuum) on 16 vCPUs (Intel Xeon), summing to 19 min.", "r²SCAN single point, 2 runs (8 atoms, spin-polarised): 67 s (1,573 k-points) and 6.5 min (1,440 k-points) on 4 vCPUs (Intel Xeon).", "r²SCAN relaxation in a fixed cell, 2 runs (spin-polarised, cell with vacuum): 61 s (16 atoms, 49 k-points, 4 steps) and 4.0 min (24 atoms, 35 k-points, 8 steps) on 16 vCPUs (Intel Xeon).", "Together these used 118 vCPU-hours.", "These runs were for 5 cuts of its faces together."]}}